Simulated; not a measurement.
{"formula": "BiCuP2Se6", "space_group": "R-3", "property": "band gap", "method": {"name": "HSE06, without phonons or spin–orbit coupling, but for the values that name the coupling", "program": "dft", "known_error": "In our tests on 56 compounds of Tl, Pb or Bi, HSE06 without spin–orbit coupling missed the measured gap by 0.5 eV on average, and was usually too wide."}, "notes": ["HSE06's band edges were sought on its k-mesh, at points where the ground state's bands lie at or near their edges, and where its own levels pointed to a narrower gap. So a place that symmetry doesn't fix is usually taken from those bands, and is only rough.", "The change that spin–orbit coupling makes to the gap is from HSE06 made self-consistent with it.", "HSE06's band edges weren't searched for again with the coupling, so its gap with that may really be narrower.", "In our tests on 16 gaps under 4 eV, HSE06 with the coupling was 0.2 eV narrower than measured on average, and it can be 1 eV narrower in an ionic crystal.", "Coordinates of k are in the reciprocal axes of the conventional cell."], "caution": "The crystal's structure or ground state is in some doubt; see the notes after the results.", "values": {"band_gap_eV": 1.74, "gap_type": "indirect", "valence_top_at": "near k = (0.2, 0.06, 0.88)", "conduction_bottom_at": "Γ", "least_direct_gap_eV": 2.01, "least_direct_gap_at": "Γ", "band_gap_with_spin_orbit_eV": 1.44, "least_direct_gap_with_spin_orbit_eV": 1.63}, "measured": ["Measured on CuBi(PSe3)2 (P-31c): band gap 1.2 eV (powder, 295 K, diffuse reflectance)."], "structure": {"cell": {"a": 6.566, "c": 80.957}, "sites": [["Bi", "6c", 0, 0, 0.0454], ["Bi", "6c", 0, 0, 0.2047], ["Cu", "6c", 0, 0, 0.3585], ["Cu", "6c", 0, 0, 0.4423], ["P", "6c", 0, 0, 0.1117], ["P", "6c", 0, 0, 0.1397], ["P", "6c", 0, 0, 0.2769], ["P", "6c", 0, 0, 0.3049], ["Se", "18f", 0.0198, 0.3405, 0.7695], ["Se", "18f", 0.0088, 0.3833, 0.1864], ["Se", "18f", 0.0156, 0.3278, 0.6861], ["Se", "18f", 0.0119, 0.6233, 0.0634]], "relaxed_in": "r²SCAN+rVV10", "starting_structure": "a measured one from the Crystallography Open Database"}, "ground_state": {"method": "r²SCAN+rVV10", "program": "dft", "energy_above_hull_meV_per_atom": 6, "band_gap_eV": 1.24, "band_gap_with_spin_orbit_eV": 1.02, "magnetic_order": "none"}, "notes_on_the_results": {"notes": ["At their nearest, the two edges' k-points lie 0.27 Å⁻¹ apart.", "The remaining notes are on the crystal's structure and ground state.", "The crystal's relaxation moved far from the starting structure.", "The ground state's band edges weren't searched for again with spin–orbit coupling, so its gap with that may be too wide."]}, "run_times": {"this_property": ["HSE06 single point with band energies, 2 runs (40 atoms, 16 k-points): 61 s (bands at 1 k-point) and 88 s (bands at 2 k-points) on 32 vCPUs (AMD EPYC).", "HSE06+SOC single point with band energies (40 atoms, 16 k-points, bands at 1 k-point): 9.7 min on 32 vCPUs (AMD EPYC).", "Together these used 6.5 vCPU-hours."]}}